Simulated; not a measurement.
{"formula": "LaCuGa4", "space_group": "Cmcm", "property": "optical response and colour of a metal", "method": {"name": "r²SCAN", "program": "dft", "known_error": "In our tests on 21 metals, its reflectance near 633 nm missed the measured one by 4 percentage points in the median, but by 19 to 28 in copper, TiN and AuAl₂, and in an earlier test by 38 in VN."}, "notes": ["The spectrum is that of independent particles, without local fields or spin–orbit coupling. The free electrons' damping isn't calculated, but taken as 0.1 eV. The transitions between bands are smeared by 0.1 eV, and their lifetimes, which would smooth peaks and dips, are left out.", "A reflectance is a flat surface's at normal incidence, and the colour is that of its mirror reflection in daylight. They and ε are means over polarisations. The film is free-standing and has that mean ε, and the sunlight is AM1.5G. The sphere is far smaller than the wavelength, and a value for a range is a mean over photon energy.", "r²SCAN misplaces the f levels of La, so the transitions from or to them are unreliable.", "The lowest plasmon is taken as the first energy at which ε₁ rises through zero with an ε₂ under 2, or under 5 if that zero is sharp. The strongest peak of energy loss can lie far higher. Over 8 eV ε₁ often grazes zero, so the plasmon can be many eV wide, and another zero could have counted. Its energy hasn't been tested against measurement."], "values": {"unscreened_plasma_energy_of_free_electrons_eV": 4.59, "least_unscreened_plasma_energy_over_polarisations_eV": 4.13, "polarisation_of_plasmon_and_onset": "along a", "lowest_plasmon_eV": 13.77, "interband_onset_eV": null, "reflectance_percent": {"450 nm": 63, "550 nm": 67, "633 nm": 68, "650 nm": 68}, "permittivity_at_633_nm": {"ε1": -13, "ε2": 26}, "interband_ε2": {"0.5 eV": 128, "0.75 eV": 80, "1 eV": 54, "1.25 eV": 40, "1.5 eV": 33, "2 eV": 25, "3 eV": 13, "5 eV": 6.7}, "plasmonic_quality_−ε1/ε2_at_633_nm": 0.48, "colour_CIELAB": {"L*": 85, "a*": 0, "b*": 3, "C*": 3}, "sunlight_absorbed_by_an_opaque_piece_percent": 29, "daylight_through_a_10_nm_film_percent": 18, "width_of_hyperbolic_range_eV": 0.0, "absorption_of_a_small_sphere_in_water_um2_per_um3": {"400 to 700 nm": 13, "700 to 1350 nm": 3.4}, "mean_interband_ε2_from_800_to_2500_nm": 61}, "structure": {"cell": {"a": 4.213, "b": 16.025, "c": 6.681}, "sites": [["La", "4c", 0, 0.3875, 0.25], ["Cu", "4c", 0, 0.7256, 0.25], ["Ga", "4a", 0, 0, 0], ["Ga", "4c", 0, 0.5757, 0.25], ["Ga", "8f", 0, 0.186, 0.055]], "relaxed_in": "r²SCAN", "starting_structure": "a calculated one from the Alexandria database"}, "ground_state": {"method": "r²SCAN", "program": "dft", "energy_above_hull_meV_per_atom": 81, "magnetic_order": "none"}, "notes_on_the_results": {"notes": ["The free electrons' plasma energy is 4.59 eV (5.0 along a, 4.1 along b and 4.6 along c). The plasmon is given for light polarised along a, where the crystal conducts best. With the transitions between bands, the lowest plasmon lies at 13.77 eV, where that polarisation's ε₁ rises through zero and ε₂, with the free electrons' part, is 0.27.", "For light polarised along a, the ε₂ of the transitions between bands is already over 1 at 0.3 eV, the lowest energy that is looked at, so no onset is given. A clear window, in which it stays under 1 just above the plasmon, is looked for only where the plasmon lies under 5 eV.", "At 633 nm, depending on the polarisation, it reflects 67% along a, 70% along b and 67% along c, a contrast of 3 points.", "The absorption of a small sphere of it in water has no strong, clear peak between 0.5 and 5 eV, but rises to 77 μm² per μm³ by 5 eV. The sphere's plasmon needs ε₁ near −3.5 and a small ε₂.", "The remaining notes are on the crystal's structure and ground state.", "The crystal's relaxation began in space group P2_1/m with 12 atoms in the primitive cell, and ended within 0.03 Å of the higher symmetry of space group Cmcm."]}, "run_times": {"this_property": ["r²SCAN single point with independent-particle optics (12 atoms, 288 k-points, 90 empty bands, k·p interpolation between the k-points): 69 min on 16 vCPUs (Intel Xeon)."]}}